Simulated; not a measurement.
{"formula": "Zr2Fe7", "space_group": "C2/m", "property": "electric field gradients and quadrupole couplings", "method": {"name": "r²SCAN", "program": "dft", "known_error": "In our tests on 74 crystals, none a known magnet or with a U, 83 quadrupole couplings lay typically 10% from the measured ones, but small ones can be far off, and in four salts with nearly degenerate d orbitals Fe's Mössbauer splittings were mostly 1.6 to 3 times too large."}, "notes": ["The gradients are for atoms at rest. Vzz is the tensor's principal value of largest size. A coupling is the size of eQVzz/h, for the isotope's tabulated quadrupole moment Q (Stone, IAEA, INDC(NDS)-0833, 2021). A site's number counts its element's sites in the structure's order.", "The gradients are those of the magnetic state, whose order, uneven filling of the orbitals or slight distortion can give a site a gradient or an asymmetry that the structure's symmetry forbids. Where it makes a site's atoms differ, the largest is given. An NQR line leaves out the hyperfine field of that order, which would split it.", "The remaining notes are on the crystal's structure and ground state.", "r²SCAN puts the magnetic metals Cr, Fe and Co too low in energy beside many of their compounds, so one that has been made can seem unstable, most of all where that element is among its competing phases.", "r²SCAN can give a metal moments that are too large, or that the real one lacks, and can choose the wrong order."], "caution": "Some of these results are doubtful; see the notes after them.", "values": {"sites": {"Zr": {"Vzz_1e21_V_per_m2": 5.11, "asymmetry": 0.12, "Vzz_axis": "along c", "isotope": "91Zr", "quadrupole_coupling_size_MHz": 21.7, "highest_NQR_line_MHz": 6.5}, "Fe1": {"Vzz_1e21_V_per_m2": -5.87, "asymmetry": 0.73}, "Fe2": {"Vzz_1e21_V_per_m2": -5.85, "asymmetry": 0.77}, "Fe3": {"Vzz_1e21_V_per_m2": -4.18, "asymmetry": 0.38}}}, "structure": {"cell": {"a": 4.853, "b": 8.469, "c": 6.354, "beta": 105.22}, "sites": [["Zr", "4i", 0.0904, 0, 0.2599], ["Fe", "2b", 0, 0.5, 0], ["Fe", "4e", 0.25, 0.25, 0], ["Fe", "8j", 0.1184, 0.3334, 0.3449]], "relaxed_in": "r²SCAN", "starting_structure": "a calculated one from the Open Quantum Materials Database"}, "ground_state": {"method": "r²SCAN", "program": "dft", "energy_above_hull_meV_per_atom": 29, "magnetic_order": "ferrimagnetic"}, "notes_on_the_results": {"notes": ["At Fe1, Fe2 and Fe3, a coarser mesh of k-points may change the gradient by up to a quarter, or by 0.04 × 10²¹ V/m² where it is small.", "The remaining notes are on the crystal's structure and ground state.", "The crystal's relaxation began in space group C2/m with 18 atoms in the primitive cell, and ended within 0.03 Å of a smaller cell in that group."]}, "run_times": {"this_property": ["r²SCAN single point with electric field gradients, 2 runs (18 atoms, spin-polarised): 1.9 min (360 k-points) and 5.0 min (845 k-points) on 16 vCPUs (Intel Xeon)."]}}